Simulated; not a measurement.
{"material": "amorphous SiO₂/largely crystalline HfO₂ with an oxide layer of 75% Nb and 25% Lu", "family": "dipole layers between amorphous silica and largely crystalline hafnia", "design": {"dopant": "Lu", "codopant": "Nb", "share": 75}, "added_cations_1e14_per_cm2": {"Lu": 1.81, "Nb": 5.44}, "method": "Learned potentials made this structure. NEP89 quenched the two films, and PET-MAD relaxed them, and then, with every mass set to 25 u, melted the middle of the stack at 5000 K, held it at 3200 K for 4.5 ps, cooled it to 1400 K in 9 ps and then to 100 K, and relaxed it. r²SCAN at 500 eV (PAW, Γ point, dipole correction) then relaxed it for up to 12 steps, towards 0.12 eV/Å. Atoms tagged 0 stayed where the potentials put them, and those tagged 2 moved as one body. The undoped stacks' and crystalline oxides' values were calculated beforehand in the DFT code, with the same PAW files. A threshold shift is the vacuum step of a blank, which is the same stack with a layer of HfO₂, less this stack's.", "check_against_measurements": "This method missed its check: for six elements, differences between mean shifts were 0.32 V off, where 0.25 was allowed and predicting no change gives 0.44. That supports a large change's direction, and not its size. The other quantities are unchecked. No measured shift was compared for Lu. No measured shift was compared for Nb.", "limits": "There is no silicon channel, gate metal or fixed charge, and the layer was put at the interface by hand. The potentials have no explicit long-range electrostatics. PET-MAD's energies favour large dipoles more than r²SCAN's do, so it probably exaggerates differences between layers. The slab's free faces can set its gap. The melt's height is fixed by an assumed volume for each oxide, which the added thickness mostly repeats.", "note": "This is one small glass. Its step scatters from glass to glass by 0.6 to 1.2 V, depending on the layer, so only the mean of many is a prediction. A state's shares are as the DFT code divides it among the atoms, and another division would give other shares.", "zero_of_the_shifts": "The blank only adds HfO₂ to HfO₂, which should shift nothing, yet its vacuum step lies 0.26 ± 0.05 V from that of the stack with no layer, for an unknown cause. So the zero of these shifts is unsure by about that much, and those from the blank were mostly more negative than the measured ones. This layer's mean shift is negative from the blank and positive from the stack with no layer, so the calculation doesn't show which way it moves a threshold.", "threshold_shift_of_all_cells_V": {"mean": -0.07, "standard_error": 0.066, "cells": 128, "mean_from_the_stack_with_no_layer": 0.194}, "r2SCAN": {"vacuum_step_hafnia_less_silica_eV": -0.941, "slab_gap_eV": 2.793, "highest_filled_state_shares": {"Si": 0.0, "O": 0.95, "Hf": 0.05, "Lu": 0.0, "Nb": 0.0}, "lowest_empty_state_shares": {"Si": 0.0, "O": 0.32, "Hf": 0.04, "Lu": 0.02, "Nb": 0.63}, "threshold_shift_V": -0.911, "largest_force_left_eV_per_angstrom": 0.082, "dopants": {"Lu": {"effective_coordination_number": 5.47, "oxygen_bond_angstrom": 2.186, "share_of_its_oxygens_on_Si": 0.4, "share_of_its_oxygens_on_Hf": 0.3}, "Nb": {"effective_coordination_number": 4.91, "oxygen_bond_angstrom": 1.936, "share_of_its_oxygens_on_Si": 0.11, "share_of_its_oxygens_on_Hf": 0.67}}, "Si_O_Si_bridges": 44, "oxygens_on_one_Si": 8, "O_O_bonds": 0}, "structure_from_the_learned_potentials": {"cell_angstrom": [10.5, 10.5, 30.0], "elements": "Si Si Si O O O O O Si O O O O O O O O O Si O Si O O O Si O O O O O Si O Si O O Si Si O Si Si Si O O O Si O O O Si O O Si O Si Si O O O O O O O O Si O O O Si Si O Si Si Hf O O Hf Hf O Hf O O O O O O Hf O Hf O Hf Hf O O Hf Hf O O O O Hf O O Hf O O O O Hf Hf Hf O Hf O O O O O Hf O O O O O Hf O Hf Hf O Hf O O O Hf O Hf O O O O O Hf O O O O O O O O Lu Nb Nb O Nb O O O Nb O Lu Nb Nb O O O O O O O O", "tags": "10100011001001011011010010101011010110001111011001101101000110010101100012212221222112122222121212221112112111221111212111212122111122222121112111111111111111111111111111", "positions_angstrom": [[5.461, 9.541, 10.785], [5.356, 6.507, 6.061], [5.589, 1.522, 9.346], [4.18, 5.397, 5.9], [1.628, 4.806, 5.829], [1.114, 8.47, 7.995], [4.712, 2.107, 10.582], [0.732, 8.203, 17.014], [8.049, 5.33, 6.273], [6.78, 2.412, 8.726], [10.209, 1.793, 13.479], [6.089, 2.103, 6.209], [2.906, 4.525, 8.124], [2.843, 1.639, 12.456], [0.042, 10.028, 6.197], [8.793, 3.077, 11.568], [3.658, 4.069, 13.097], [6.75, 5.894, 5.468], [2.903, 5.599, 9.368], [8.847, 8.969, 11.679], [1.043, 8.726, 6.403], [5.397, 8.117, 10.008], [2.514, 9.02, 5.844], [9.442, 9.755, 8.529], [0.694, 1.71, 9.69], [4.476, 9.098, 7.747], [3.976, 10.147, 11.091], [7.927, 3.803, 6.781], [0.471, 9.443, 13.228], [8.487, 1.21, 6.978], [9.845, 4.041, 10.821], [2.225, 1.3, 9.942], [0.017, 8.71, 9.153], [0.244, 4.67, 12.028], [3.513, 2.834, 6.187], [3.42, 1.204, 11.041], [9.301, 1.646, 12.114], [0.571, 7.324, 5.743], [4.574, 1.642, 6.56], [4.758, 7.742, 8.581], [3.875, 5.413, 12.219], [10.268, 1.055, 10.91], [6.225, 0.109, 9.826], [6.273, 9.325, 12.161], [0.358, 5.767, 6.182], [0.403, 3.284, 9.858], [0.739, 9.11, 10.541], [5.62, 6.753, 7.644], [9.351, 6.058, 8.707], [1.492, 5.89, 10.14], [8.986, 5.02, 9.88], [4.083, 9.208, 6.166], [3.926, 5.166, 10.597], [1.117, 6.0, 11.728], [9.804, 0.37, 7.4], [9.629, 7.421, 9.48], [4.896, 7.964, 5.442], [0.142, 5.61, 7.802], [4.504, 1.344, 8.165], [7.997, 0.779, 12.431], [2.497, 6.233, 12.527], [0.369, 1.413, 8.105], [4.37, 0.25, 5.743], [5.431, 6.842, 14.272], [9.456, 5.36, 5.446], [0.113, 7.151, 12.177], [3.315, 7.041, 8.748], [10.423, 8.719, 11.896], [7.769, 9.68, 12.673], [8.207, 6.273, 7.593], [3.06, 4.377, 6.501], [7.349, 2.369, 7.19], [7.781, 7.282, 17.0], [9.851, 5.214, 24.502], [6.355, 8.021, 24.557], [0.787, 4.966, 20.451], [1.105, 9.172, 24.126], [9.853, 10.464, 24.503], [8.102, 3.922, 24.131], [2.935, 0.987, 20.901], [1.103, 7.702, 22.736], [1.102, 5.178, 22.544], [2.852, 5.214, 24.497], [4.007, 3.377, 16.363], [5.73, 3.183, 14.26], [2.853, 1.339, 23.027], [6.384, 9.765, 19.442], [8.105, 9.171, 24.13], [6.35, 2.772, 24.558], [6.352, 1.335, 23.033], [1.103, 3.922, 24.125], [8.101, 2.451, 22.744], [1.441, 9.484, 19.349], [2.854, 6.588, 23.028], [5.309, 2.738, 17.965], [4.612, 10.428, 22.545], [9.829, 6.492, 20.93], [2.854, 8.024, 24.553], [4.608, 5.179, 22.546], [4.604, 3.922, 24.128], [6.842, 4.201, 20.238], [8.586, 3.801, 14.575], [1.174, 1.302, 20.055], [8.104, 7.701, 22.741], [3.737, 7.351, 18.227], [5.978, 6.533, 20.556], [8.102, 5.175, 22.547], [2.456, 7.78, 19.652], [3.986, 5.727, 17.004], [7.255, 0.056, 17.652], [4.606, 7.703, 22.739], [9.851, 1.336, 23.03], [2.788, 6.187, 20.877], [9.407, 4.118, 20.075], [9.775, 1.435, 20.786], [3.821, 0.942, 14.728], [8.102, 10.426, 22.548], [4.818, 0.506, 20.252], [6.352, 5.212, 24.505], [7.618, 7.67, 19.047], [4.167, 8.869, 20.115], [6.955, 6.4, 14.82], [1.102, 10.428, 22.543], [8.179, 5.869, 20.007], [9.856, 8.024, 24.554], [4.883, 9.966, 15.765], [4.607, 9.172, 24.128], [1.101, 2.451, 22.736], [8.08, 2.497, 20.344], [2.086, 5.91, 16.4], [6.508, 1.356, 21.008], [7.328, 1.934, 18.563], [6.354, 6.586, 23.031], [4.604, 2.453, 22.738], [9.852, 6.587, 23.029], [6.354, 10.462, 24.506], [2.854, 10.465, 24.496], [5.947, 6.51, 17.587], [2.851, 2.774, 24.552], [1.573, 3.252, 20.021], [4.886, 4.6, 20.522], [4.752, 0.859, 18.198], [9.854, 2.774, 24.555], [1.111, 6.248, 18.875], [4.667, 5.697, 15.153], [9.3, 1.74, 16.354], [6.651, 3.952, 16.8], [5.145, 6.313, 12.741], [8.028, 9.249, 14.179], [1.591, 0.666, 13.796], [0.324, 6.14, 17.015], [10.122, 2.861, 15.326], [0.743, 10.492, 15.674], [6.863, 4.336, 15.056], [6.022, 8.907, 17.164], [4.99, 8.352, 14.579], [1.731, 2.667, 14.871], [3.64, 2.842, 14.569], [0.023, 4.308, 16.484], [9.843, 8.924, 15.167], [1.485, 9.95, 17.342], [5.652, 7.977, 19.078], [4.372, 4.619, 18.596], [4.72, 2.683, 19.93], [6.337, 0.796, 16.097], [8.977, 5.954, 18.069], [9.486, 6.86, 15.778], [3.197, 9.675, 16.788], [1.179, 1.178, 18.089], [8.594, 9.216, 16.959]]}, "structure_after_r2SCAN": {"cell_angstrom": [10.5, 10.5, 30.0], "elements": "Si Si Si O O O O O Si O O O O O O O O O Si O Si O O O Si O O O O O Si O Si O O Si Si O Si Si Si O O O Si O O O Si O O Si O Si Si O O O O O O O O Si O O O Si Si O Si Si Hf O O Hf Hf O Hf O O O O O O Hf O Hf O Hf Hf O O Hf Hf O O O O Hf O O Hf O O O O Hf Hf Hf O Hf O O O O O Hf O O O O O Hf O Hf Hf O Hf O O O Hf O Hf O O O O O Hf O O O O O O O O Lu Nb Nb O Nb O O O Nb O Lu Nb Nb O O O O O O O O", "tags": "10100011001001011011010010101011010110001111011001101101000110010101100012212221222112122222121212221112112111221111212111212122111122222121112111111111111111111111111111", "positions_angstrom": [[5.462, 9.527, 10.772], [5.356, 6.507, 6.061], [5.595, 1.512, 9.344], [4.18, 5.397, 5.9], [1.628, 4.806, 5.829], [1.114, 8.47, 7.995], [4.725, 2.091, 10.587], [0.708, 8.112, 17.133], [8.049, 5.33, 6.273], [6.78, 2.412, 8.726], [10.248, 1.77, 13.37], [6.089, 2.103, 6.209], [2.906, 4.525, 8.124], [2.923, 1.568, 12.497], [0.042, 10.028, 6.197], [8.777, 3.049, 11.522], [3.688, 3.971, 13.054], [6.75, 5.894, 5.468], [2.912, 5.594, 9.368], [8.799, 8.891, 11.659], [1.043, 8.726, 6.403], [5.409, 8.101, 10.004], [2.514, 9.02, 5.844], [9.442, 9.755, 8.529], [0.695, 1.715, 9.679], [4.476, 9.098, 7.747], [3.968, 10.122, 11.041], [7.927, 3.803, 6.781], [0.381, 9.413, 13.211], [8.487, 1.21, 6.978], [9.842, 4.03, 10.815], [2.221, 1.314, 9.978], [0.017, 8.71, 9.153], [0.249, 4.633, 12.03], [3.513, 2.834, 6.187], [3.439, 1.183, 11.043], [9.294, 1.613, 12.049], [0.571, 7.324, 5.743], [4.574, 1.642, 6.56], [4.758, 7.742, 8.581], [3.889, 5.328, 12.208], [10.228, 1.022, 10.829], [6.232, 0.098, 9.818], [6.242, 9.322, 12.166], [0.358, 5.767, 6.182], [0.408, 3.286, 9.853], [0.722, 9.086, 10.553], [5.62, 6.753, 7.644], [9.351, 6.058, 8.707], [1.503, 5.877, 10.146], [8.991, 5.021, 9.881], [4.083, 9.208, 6.166], [3.934, 5.136, 10.579], [1.138, 5.956, 11.736], [9.804, 0.37, 7.4], [9.63, 7.421, 9.471], [4.896, 7.964, 5.442], [0.142, 5.61, 7.802], [4.504, 1.344, 8.165], [8.008, 0.734, 12.4], [2.516, 6.156, 12.545], [0.369, 1.413, 8.105], [4.37, 0.25, 5.743], [5.496, 6.687, 14.261], [9.456, 5.36, 5.446], [0.131, 7.108, 12.174], [3.315, 7.041, 8.748], [10.376, 8.66, 11.883], [7.753, 9.644, 12.66], [8.207, 6.273, 7.593], [3.06, 4.377, 6.501], [7.349, 2.369, 7.19], [7.807, 7.113, 16.997], [9.859, 5.004, 24.483], [6.362, 7.811, 24.538], [0.807, 4.772, 20.43], [1.112, 8.962, 24.107], [9.861, 10.254, 24.484], [8.11, 3.712, 24.112], [2.951, 0.812, 20.897], [1.111, 7.492, 22.717], [1.109, 4.968, 22.525], [2.859, 5.004, 24.479], [4.031, 3.196, 16.319], [5.729, 2.966, 14.228], [2.861, 1.128, 23.009], [6.38, 9.54, 19.506], [8.113, 8.961, 24.112], [6.358, 2.562, 24.539], [6.36, 1.125, 23.014], [1.11, 3.712, 24.107], [8.108, 2.241, 22.725], [1.486, 9.363, 19.377], [2.861, 6.378, 23.009], [5.337, 2.557, 17.932], [4.619, 10.218, 22.526], [9.838, 6.296, 20.905], [2.862, 7.814, 24.534], [4.616, 4.968, 22.527], [4.611, 3.712, 24.109], [6.842, 4.016, 20.216], [8.569, 3.768, 14.517], [1.176, 1.09, 20.079], [8.111, 7.491, 22.723], [3.774, 7.118, 18.266], [5.94, 6.334, 20.519], [8.11, 4.965, 22.529], [2.448, 7.603, 19.63], [4.063, 5.538, 16.972], [7.174, -0.132, 17.705], [4.613, 7.492, 22.721], [9.858, 1.126, 23.012], [2.787, 6.004, 20.857], [9.416, 3.935, 20.032], [9.772, 1.25, 20.778], [3.776, 0.764, 14.743], [8.11, 10.216, 22.529], [4.824, 0.319, 20.259], [6.36, 5.002, 24.486], [7.606, 7.467, 19.032], [4.146, 8.678, 20.112], [7.018, 6.278, 14.794], [1.109, 10.217, 22.525], [8.207, 5.674, 19.969], [9.864, 7.814, 24.535], [4.875, 9.814, 15.768], [4.614, 8.962, 24.11], [1.108, 2.241, 22.718], [8.088, 2.321, 20.331], [2.169, 5.906, 16.372], [6.517, 1.169, 20.988], [7.369, 1.758, 18.538], [6.362, 6.376, 23.013], [4.611, 2.243, 22.719], [9.86, 6.377, 23.01], [6.361, 10.252, 24.488], [2.862, 10.255, 24.477], [5.962, 6.328, 17.524], [2.859, 2.564, 24.533], [1.579, 3.058, 20.034], [4.876, 4.401, 20.495], [4.862, 0.645, 18.185], [9.861, 2.564, 24.536], [1.139, 6.051, 18.848], [4.79, 5.461, 15.108], [9.477, 1.692, 16.208], [6.668, 3.783, 16.757], [5.177, 6.205, 12.724], [8.012, 9.214, 14.165], [1.567, 0.587, 13.786], [0.397, 6.074, 16.982], [10.179, 2.881, 15.191], [0.84, 10.326, 15.652], [6.821, 4.19, 15.012], [5.965, 8.733, 17.199], [4.996, 8.161, 14.621], [1.756, 2.599, 14.808], [3.682, 2.683, 14.497], [0.105, 4.28, 16.392], [9.804, 8.875, 15.196], [1.522, 9.839, 17.365], [5.634, 7.776, 19.083], [4.394, 4.424, 18.561], [4.725, 2.482, 19.89], [6.349, 0.607, 16.087], [9.02, 5.81, 18.028], [9.535, 6.804, 15.757], [3.237, 9.491, 16.861], [1.186, 1.047, 18.108], [8.547, 9.078, 16.977]]}, "run_times": ["melt and quench of 2 cells with the learned potential PET-MAD, 64 runs (170 atoms): 2,197 to 5,024 s each on 4 vCPUs (AMD EPYC, Intel Xeon).", "r²SCAN relaxation, 128 runs (170 atoms): 110 to 1,292 s each on 16 vCPUs (AMD EPYC, Intel Xeon).", "HSE06 single point, 4 runs (170 atoms): 473 to 808 s each on 16 vCPUs (AMD EPYC, Intel Xeon)."]}